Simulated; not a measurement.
{"formula": "CsCu2SbCl6", "space_group": "R-3", "property": "refractive index and optical absorption", "method": {"name": "r²SCAN+rVV10 by independent particles, moved to HSE06's gap, without excitons, local fields, phonons or spin–orbit coupling", "program": "dft", "known_error": "In our tests on 54 crystals with direct gaps over 1.2 eV, it missed the refractive index measured below the gap by 3% on average, while Abbe numbers were about a quarter too high, and absorption near the edge was often only half the measured."}, "notes": ["If p, d or f levels of Sb form a band edge, spin–orbit coupling mixes them, which can brighten a weak or forbidden transition, though not one that parity forbids, and can shrink the spread between polarisations.", "The onsets share the error of HSE06's gap. In our tests on 80 compounds of Cu or Ag, HSE06 missed the measured gap by 0.35 eV on average, and was usually too narrow.", "Coordinates of k are in the reciprocal axes of the conventional cell.", "The remaining notes are on the crystal's structure and ground state.", "r²SCAN binds monovalent Cu in halides too weakly against divalent Cu and the metal, by 0.3 to 0.5 eV for each Cu atom in our tests against measurement. So it makes the real CuCl, CuBr and CuI unstable, and halides with less Cu too stable.", "r²SCAN+rVV10 puts Cu's and Ag's filled d levels too high, so such a compound's gap is typically 1 to 2 eV too narrow, and can close.", "With spin–orbit coupling a gap in r²SCAN+rVV10 is usually too narrow, so it needn't be nearer the real one than the gap without."], "caution": "Some of these results are doubtful; see the notes after them.", "values": {"refractive_index_at_long_wavelengths": 1.88, "electronic_permittivity": 3.53, "refractive_index_at_589_nm": 1.96, "refractive_index_at_589_nm_by_polarisation": {"across c": 2.02, "along c": 1.85}, "birefringence_at_long_wavelengths": 0.129, "birefringence_at_589_nm": 0.166, "abbe_number": 13, "onset_of_direct_absorption_at_1_per_μm_eV": 3.51, "onset_above_band_gap_eV": 0.19, "onset_of_direct_absorption_at_10_per_μm_eV": 3.66, "direct_absorption_at_589_nm_per_μm": 0, "efficiency_of_an_ideal_solar_cell_0.5_μm_thick_by_direct_absorption_percent": 1.1}, "structure": {"cell": {"a": 6.707, "c": 24.239}, "sites": [["Cs", "3a", 0, 0, 0], ["Cu", "6c", 0, 0, 0.2212], ["Sb", "3b", 0, 0, 0.5], ["Cl", "18f", 0.0009, 0.3443, 0.1038]], "relaxed_in": "r²SCAN+rVV10", "starting_structure": "a calculated one from the Alexandria database"}, "ground_state": {"method": "r²SCAN+rVV10", "program": "dft", "energy_above_hull_meV_per_atom": 99, "magnetic_order": "none"}, "notes_on_the_results": {"notes": ["Every transition is moved up by 1.19 eV, which makes the least direct gap 3.50 eV, as in HSE06. The band gap in HSE06 is 3.32 eV, and without phonons nothing is absorbed between the two.", "The transition across r²SCAN+rVV10's least direct gap, at the zone-boundary point k = (0, 0, 1.5), is weak: its Kane energy 2|p|²/m is 0.99 eV, as a mean over polarisations (1.5 across c and 0.00 along c). That is summed over the 2 transitions within about 0.03 eV of the lowest. The first transition at that point whose mean Kane energy is 1 eV or more lies 1.46 eV higher.", "Some polarisation reaches 1 per μm at 3.50 eV, and at 3.67 eV all of them do, a spread of 0.16 eV. By axis, it is first reached at 3.50 eV across c and 3.67 eV along c.", "Up to 11 eV, the mean ε₂, smoothed by 0.1 eV, has peaks of 4.7 at 4.0 eV, 3.6 at 5.8 eV, 5.2 at 7.9 eV and 2.6 at 10.0 eV.", "Spin–orbit coupling, which is left out, narrows the least direct gap by 0.21 eV, and may move the onsets by as much."]}, "run_times": {"this_property": ["HSE06 single point (10 atoms, 32 k-points): 11 s on 16 vCPUs (Intel Xeon).", "r²SCAN+rVV10 single point with independent-particle optics (10 atoms, 81 k-points, 107 bands, k·p interpolation between the k-points): 28 s on 4 vCPUs (Intel Xeon).", "r²SCAN+rVV10 single point with independent-particle optics (10 atoms, 81 k-points, 1 k-point for the optics, 20 empty bands): 36 s on 4 vCPUs (Intel Xeon).", "Together these used 7.2 vCPU-minutes."]}}